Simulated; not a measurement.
{"formula": "Ta4Co4Si7", "space_group": "I4/mmm", "property": "electric field gradients and quadrupole couplings", "method": {"name": "r²SCAN", "program": "dft", "known_error": "In our tests on 74 crystals, none a known magnet or with a U, 83 quadrupole couplings lay typically 10% from the measured ones, but small ones can be far off, and in four salts with nearly degenerate d orbitals Fe's Mössbauer splittings were mostly 1.6 to 3 times too large."}, "notes": ["The gradients are for atoms at rest. Vzz is the tensor's principal value of largest size. A coupling is the size of eQVzz/h, for the isotope's tabulated quadrupole moment Q (Stone, IAEA, INDC(NDS)-0833, 2021). A site's number counts its element's sites in the structure's order.", "Spin–orbit coupling is left out, which can move the gradients at and beside Ta. In our tests it moved some heavy elements' by next to nothing, and Bi's in Bi₂Se₃ by over half.", "The gradients are those of the magnetic state, whose order, uneven filling of the orbitals or slight distortion can give a site a gradient or an asymmetry that the structure's symmetry forbids. Where it makes a site's atoms differ, the largest is given. An NQR line leaves out the hyperfine field of that order, which would split it."], "caution": "The crystal's structure or ground state is in some doubt; see the notes after the results.", "values": {"sites": {"Ta1": {"Vzz_1e21_V_per_m2": 7.99, "asymmetry": 0.51, "isotope": "181Ta", "quadrupole_coupling_size_MHz": 613, "highest_NQR_line_MHz": 128}, "Ta2": {"Vzz_1e21_V_per_m2": 11.7, "asymmetry": 0.25, "isotope": "181Ta", "quadrupole_coupling_size_MHz": 895, "highest_NQR_line_MHz": 191}, "Co": {"Vzz_1e21_V_per_m2": -1.1, "asymmetry": 0.6, "Vzz_axis": "at right angles to c", "isotope": "59Co", "quadrupole_coupling_size_MHz": 11.1, "highest_NQR_line_MHz": 2.3}, "Si1": {"Vzz_1e21_V_per_m2": 3.36, "asymmetry": 0.0}, "Si2": {"Vzz_1e21_V_per_m2": -3.34, "asymmetry": 0.55}, "Si3": {"Vzz_1e21_V_per_m2": 4.55, "asymmetry": 0.19}, "Si4": {"Vzz_1e21_V_per_m2": -4.27, "asymmetry": 0.22}}}, "structure": {"cell": {"a": 12.452, "c": 4.933}, "sites": [["Ta", "8h", 0.3663, 0.3663, 0], ["Ta", "8i", 0.1905, 0, 0], ["Co", "16k", 0.1489, 0.6489, 0.25], ["Si", "4e", 0, 0, 0.2509], ["Si", "8h", 0.2092, 0.2092, 0], ["Si", "8i", 0.4055, 0, 0], ["Si", "8j", 0.2007, 0.5, 0]], "relaxed_in": "r²SCAN", "starting_structure": "a calculated one from the Materials Project"}, "ground_state": {"method": "r²SCAN", "program": "dft", "energy_above_hull_meV_per_atom": 0, "magnetic_order": "antiferromagnetic", "kind_of_order_is_decided_in_this_method": false}, "notes_on_the_results": {"notes": ["By Löwdin's projections, Co's d orbitals hold 8.06 electrons, and dxy + dx²−y² − (dxz + dyz)/2 − dz² is −0.09, with z along the axis of Vzz. These counts move charge from anions to cations, so they compare only between sites with like neighbours, and to about 0.03 electron. A positive imbalance makes Vzz more positive, but uneven p orbitals, which aren't counted, often outweigh it.", "At Ta1, Ta2, Si1, Si2, Si3 and Si4, a coarser mesh of k-points may change the gradient by up to a quarter, or by 0.04 × 10²¹ V/m² where it is small.", "The remaining notes are on the crystal's structure and ground state.", "The magnetic order is undecided, since the lowest states are too close to rank with confidence. DFT often gives a metal weak moments that the real one lacks, so this one's may not be real."]}, "run_times": {"this_property": ["r²SCAN single point with electric field gradients, 2 runs (30 atoms, spin-polarised): 95 s (160 k-points) and 2.3 min (375 k-points) on 16 vCPUs (AMD EPYC).", "r²SCAN single point (30 atoms, 320 k-points, spin-polarised): 2.6 min on 16 vCPUs (AMD EPYC).", "Together these used 1.7 vCPU-hours."]}}